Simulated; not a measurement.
{"formula": "AgMgGaSe3", "space_group": "Cm", "property": "Pockels effect", "method": {"name": "r²SCAN perturbation theory for χ⁽²⁾, the Raman tensors and the Born charges, and r²SCAN+rVV10 finite displacements for the vibrations at Γ, in a clamped cell at 0 K and at low optical frequency", "program": "The DFT code, with our own scripts for combining those by Veithen, Gonze and Ghosez's formula", "known_error": "In our tests on three crystals whose gaps in r²SCAN are under 1.5 eV, CdSe's r was 0.9 times the measured one, GaAs's 1.4 times, and CuCl's had the wrong sign."}, "notes": ["r is in Voigt's notation, with x along a, y along b and z normal to both. Symmetry gives the entries that aren't listed, and all change sign in the inverted crystal.", "Each largest value is over all polarisations of the light and directions of the field. The field's sense, which isn't given, is the one that makes r positive, and its parts' signs follow that.", "A field E changes the refractive index n by −n³rE/2.", "The electrons' and the ions' parts are given for the six largest entries only.", "The remaining notes are on the crystal's structure and ground state.", "r²SCAN+rVV10 puts Cu's and Ag's filled d levels too high, so such a compound's gap is typically 0.6 to 1.1 eV too narrow, and can close."], "structure": {"cell": {"a": 13.7, "b": 4.051, "c": 6.013, "beta": 115.65}, "sites": [["Ag", "2a", 0, 0, 0], ["Mg", "2a", 0.3271, 0, 0.3167], ["Ga", "2a", 0.6588, 0, 0.6695], ["Se", "2a", 0.1665, 0, 0.4377], ["Se", "2a", 0.4977, 0, 0.7179], ["Se", "2a", 0.8182, 0, 0.0538]], "relaxed_in": "r²SCAN+rVV10", "starting_structure": "a calculated one, made by putting other elements into a structure from the Materials Project or the Crystallography Open Database and relaxing it with the learned potential PET-OMat"}, "values": {"largest_r_pm_per_V": 4.91, "largest_n3r_pm_per_V": 75.2, "largest_n3r_over_the_permittivity_along_the_field_pm_per_V": 9.02, "of_the_largest_r": {"light_polarised": "at θ = 26° from z and φ = 0° from x", "field": "at θ = 31° from z and φ = 0° from x", "electrons_part_pm_per_V": 4.67, "ions_part_pm_per_V": 0.24, "clamped_permittivity_along_the_field": 8.33, "vibrations_that_give_most": [{"frequency_cm-1": 245, "part_pm_per_V": -0.86, "kinetic_energy": "56% on Ga and 41% on Se"}, {"frequency_cm-1": 153, "part_pm_per_V": 0.69, "kinetic_energy": "63% on Se and 26% on Ag"}, {"frequency_cm-1": 195, "part_pm_per_V": 0.27, "kinetic_energy": "93% on Se"}]}, "r_pm_per_V": {"r11": 3.98, "r31": -2.68, "r53": -2.65, "r33": -2.41, "r51": -1.43, "r62": 1.23, "r23": 1.18, "r13": -0.91, "r42": -0.2, "r21": -0.04}, "electrons_parts_pm_per_V": {"r11": 3.2, "r31": -2.18, "r53": -2.19, "r33": -2.57, "r51": -1.42, "r62": 0.96}, "ions_parts_pm_per_V": {"r11": 0.77, "r31": -0.5, "r53": -0.46, "r33": 0.16, "r51": -0.01, "r62": 0.26}, "refractive_indices_for_light_polarised": {"at θ = 42° from z and φ = 0° from x": 2.481, "at θ = 48° from z and φ = 180° from x": 2.51, "along b": 2.542}}, "ground_state": {"method": "r²SCAN+rVV10", "program": "dft", "energy_above_hull_meV_per_atom": 37, "magnetic_order": "none"}, "notes_on_the_results": {"notes": ["The electrons' response keeps r²SCAN's own gap, which is about 0.8 eV on its k-mesh, though a mesh can miss the band edges. The cell is clamped, as above its acoustic resonances, so the part that a piezoelectric strain adds is left out.", "The product n³r is largest for about the same light and field as r.", "The ratio of n³r to the clamped permittivity along the field is largest for about the same light and field as r."]}, "run_times": {"this_property": ["r²SCAN DFPT Raman tensors and χ⁽²⁾ with their ground state (6 atoms, 144 k-points, 700-point k-mesh for the density and further k-points of its own for the field's response): 8.6 min on 16 vCPUs (AMD EPYC).", "r²SCAN+rVV10 finite-difference Γ-point phonons with their ground state (6 atoms, 144 k-points): 7 s on one H100 GPU.", "r²SCAN DFPT permittivity and Born charges with their ground state (6 atoms, 144 k-points, further k-points of its own for the field's response): 74 s on 4 vCPUs (AMD EPYC).", "Together these used 2.4 vCPU-hours and 7 s of an H100."]}}